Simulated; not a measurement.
{"formula": "Sr2Bi2O2Se3", "space_group": "C2/m", "property": "point defect", "of": {"defect": "Se vacancy", "site": ["Se", "4i", 0.3714, 0, 0.2858]}, "method": {"name": "HSE06 supercell at one k-point, with the atoms held where r²SCAN left them after a search in PBEsol, and corrected for its size", "program": "VASP 6.6.1, with our DFT code for the band gap and the permittivities, and pydefect 0.10.1 for the correction", "known_error": "Seven anion vacancies' levels were 0.5 eV from measured ones on average."}, "notes": ["The remaining notes are on the crystal's structure and ground state.", "Without spin–orbit coupling, the gap in r²SCAN of a compound of Pb, Bi or Po can be far wider than the real one, as it is in PbTe and Bi₂Te₃.", "With spin–orbit coupling a gap in r²SCAN is usually too narrow, so it needn't be nearer the real one than the gap without."], "caution": "Some of these results are doubtful; see the notes after them.", "structure": {"cell": {"a": 13.566, "b": 4.101, "c": 9.581, "beta": 123.17}, "sites": [["Sr", "4i", 0.1069, 0, 0.3977], ["Bi", "4i", 0.3086, 0, 0.8624], ["O", "4i", 0.3126, 0, 0.6479], ["Se", "2a", 0, 0, 0], ["Se", "4i", 0.3714, 0, 0.2858]], "relaxed_in": "r²SCAN", "starting_structure": "a measured one from the Crystallography Open Database"}, "values": {"host_band_gap_eV": 1.69, "stable_charges": [2, 0], "further_charges_may_be_stable": true, "transition_levels": [{"charges": "+2/0", "above_valence_band_eV": 0.92, "below_conduction_band_eV": 0.77}]}, "ground_state": {"method": "r²SCAN", "program": "our DFT code", "energy_above_hull_meV_per_atom": 0, "magnetic_order": "none"}, "notes_on_the_results": {"notes": ["Charges from +2 to 0 were calculated, in a supercell of 54 atoms whose images lie 10.2 Å apart. There, at one mean-value k-point, away from Γ, VASP relaxed seven defect structures with PBEsol, and then, with r²SCAN, the best at each charge that the defect held. A relaxation stops, often at its first step in the second functional, once it is predicted to gain under 4 meV more in the first or 8 meV in the second, and that gain is counted. One that runs out of steps may have up to 50 meV left. The size correction (after Kumagai and Oba) uses a static permittivity of 12 to 83 by axis. Of two sites it is on the one that is lowest at a charge of +2, by 0.42 eV in PBEsol. Its other charges were started only there, and on another site its levels may differ.", "VASP then ran HSE06 on three of the defect's structures and on the perfect cell, with the atoms held. Those are the states that were stable in r²SCAN or might become so, and the hybrid hasn't tested any other charge. The valence-band top is the perfect cell's highest level, moved by r²SCAN's step from its k-point to the true top, and the gap of 1.7 eV is HSE06's by our DFT code. These values leave out spin–orbit coupling, which narrows the ground state's gap by 0.45 eV.", "As the Fermi level rises through the gap, the defect's charge seems to go from +2 to 0. (+2/0) lies 0.92 eV above the valence-band top and 0.77 eV below the conduction-band bottom. It takes more than one electron at once, but there the charge +1 lies 0.08 eV higher, so near that a negative U isn't shown. No negative state was found to be stable in the gap.", "Counting from the valence-band top, the study from r²SCAN's energies, in the same gap, has (+2/0) at 0.81 eV.", "At a charge of +2, its 2 nearest Bi (at first 2.90 Å away) move about 0.15 Å outwards, and its 2 nearest Sr (at first 3.44 Å away) move about 0.1 Å outwards. At a charge of 0, its 2 nearest Bi (at first 2.90 Å away) move about 0.2 Å inwards, and its 2 nearest Sr (at first 3.44 Å away) move about 0.05 Å outwards.", "No run was made at a negative charge, since the search stops where PBEsol shows no level of the defect's own for more electrons, so such a state isn't ruled out.", "The study in r²SCAN has these doubts, which the hybrid hasn't tested. A separate search, for the crystal's doping limits, found this defect lower, with a formation energy at the valence-band top of 2.62 eV at a charge of −1 and 3.71 eV at −2, though perhaps on another site. So a stable charge or a level may be missing or wrong here.", "The remaining notes are on the crystal's structure and ground state.", "The crystal's relaxation began in space group P2_1/c with 18 atoms in the primitive cell, and ended within 0.03 Å of the higher symmetry of space group C2/m."]}, "run_times": {"this_property": ["Our DFT code, r²SCAN single point (9 atoms, 48 k-points): 8 s on 4 vCPUs (AMD EPYC).", "Our DFT code, HSE06 single point with band energies (9 atoms, 81 k-points, bands at 5 k-points): 2.6 min on 16 vCPUs (AMD EPYC).", "Our DFT code, r²SCAN single point with band energies (9 atoms, 108 k-points, bands at 4 k-points): 24 s on 4 vCPUs (AMD EPYC).", "Our DFT code, r²SCAN DFPT Γ-point phonons, permittivity and Born charges with their ground state (9 atoms, 81 k-points, 375-point k-mesh for the density and further k-points of its own for the field's response): 1.9 min on 16 vCPUs (AMD EPYC).", "pydefect, finite-size charge corrections, 9 runs: 2 to 3 s each on 4 vCPUs (AMD EPYC), summing to 25 s.", "Its runs, timed or not, include those on the perfect crystal, and the semilocal search for the defect's structures."]}}